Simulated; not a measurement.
{"formula": "MgZn2SeO6", "space_group": "C2/c", "property": "relaxed structure and formation energy", "method": {"name": "r²SCAN", "program": "dft", "known_error": "On oxides and halides in our tests, it missed measured formation enthalpies by 0.07 eV per atom and volumes by 1% on average. Its competing phases and elements may have used any of our builds. Put on one zero, their energies agreed within 0.13 meV per atom in nine of ten, but about one magnetic run in fifty ended in another state."}, "notes": ["A learned potential took the relaxation's first steps, and DFT finished it. No distortion of lower symmetry was looked for, except any that an order of spins or orbitals brings, so the crystal may be unstable against one.", "The hull is built from a list of measured and predicted phases of these elements, in the same method. Most of those were relaxed by a learned potential and then loosely by DFT, which in a few left the potential's cell as it was.", "A label such as O1 counts that element's sites, in the structure's order.", "The formation energy is relative to hcp Mg, hcp Zn, trigonal Se and O₂ molecules.", "Our list of phases has no other structure of this formula, so none was compared.", "The gap of an oxide of Zn, Cd, In or tetravalent Sn in r²SCAN is often half the real one."], "structure": {"cell": {"a": 9.366, "b": 8.776, "c": 5.181, "beta": 96.34}, "sites": [["Mg", "4e", 0, 0.0852, 0.25], ["Zn", "8f", 0.1819, 0.4014, 0.2884], ["Se", "4e", 0, 0.74, 0.25], ["O", "8f", 0.1013, 0.2454, 0.059], ["O", "8f", 0.1094, 0.1019, 0.6278], ["O", "8f", 0.1204, 0.3985, 0.6408]], "relaxed_in": "r²SCAN", "before_relaxation": {"source": "a calculated one from the Alexandria database", "space_group": "C2/c", "cell": {"a": 9.508, "b": 8.92, "c": 5.263, "beta": 96.46}, "sites": [["Mg", "4e", 0, 0.0849, 0.25], ["Zn", "8f", 0.1817, 0.4013, 0.2888], ["Se", "4e", 0, 0.7399, 0.25], ["O", "8f", 0.1011, 0.2447, 0.0604], ["O", "8f", 0.1092, 0.1012, 0.628], ["O", "8f", 0.1213, 0.3984, 0.6413]]}}, "values": {"formation_energy_eV_per_atom": -1.516, "energy_above_hull_meV_per_atom": 79, "cohesive_energy_eV_per_atom": 3.94, "band_gap_eV": 2.22, "gap_is_direct": false, "least_direct_gap_eV": 2.28, "density_g_per_cm3": 5.18, "volume_Å3_per_atom": 10.58, "magnetic_order": "none", "dimensions_of_bonding": 3, "is_polar": false, "nearest_neighbours_Å": {"Se–O": 1.77, "Zn–O": 1.91, "Mg–O": 2.02}, "neighbours": {"Mg": "6 O (2 at 2.02, 2 at 2.07 and 2 at 2.11 Å) [MgO₆ octahedron, angles 73 to 102°]", "Zn": "4 O at 1.91 to 1.98 Å [ZnO₄ tetrahedron, angles 100 to 116°]", "Se": "6 O (2 at 1.77, 2 at 1.79 and 2 at 1.88 Å) [SeO₆ octahedron, angles 84 to 95°]", "O1": "1 Se at 1.77 Å, 1 Zn at 1.91 Å and 1 Mg at 2.02 Å", "O2": "1 Se at 1.88 Å, 1 Zn at 1.96 Å and 2 Mg at 2.07 and 2.11 Å", "O3": "1 Se at 1.79 Å and 2 Zn at 1.97 and 1.98 Å"}, "shortest_distances_of_other_pairs_Å": {"Mg–Mg": 2.99, "Zn–Zn": 3.12, "Mg–Zn": 3.25}, "lowest_mixture_of_other_formulas": [{"formula": "MgSeO4", "space_group": "Cmcm", "share_of_atoms": 0.6, "formation_energy_eV_per_atom": -1.567, "structure_is_from": "the Materials Project"}, {"formula": "ZnO", "space_group": "P6_3mc", "share_of_atoms": 0.4, "formation_energy_eV_per_atom": -1.636, "structure_is_from": "the Materials Project"}], "energy_above_that_mixture_meV_per_atom": 79}, "notes_on_the_results": {"notes": ["Through its 6 O, Mg shares edges with 2 Mg and 3 Se, and corners with 6 Zn. Through its 4 O, Zn shares corners with 3 Mg, 2 Zn (Zn–O–Zn 104°) and 4 Se. Through its 6 O, Se shares edges with 3 Mg, and corners with 8 Zn.", "No moments survive from a start with parallel spins.", "The band gap is indirect, from a point near k = (0, 0.33, 0.2) to Γ. The least direct gap lies at Γ. Here k is in the reciprocal axes of the conventional cell."]}, "run_times": {"relaxation_and_ground_state": ["The learned potential PET-MAD, first guess at the structure, which DFT may not use (20 atoms): 18 s on 4 vCPUs (AMD EPYC).", "r²SCAN single point (20 atoms, 48 k-points, spin-polarised): 18 s on 4 vCPUs (AMD EPYC).", "r²SCAN single point (20 atoms, 180 k-points): 9 s on 16 vCPUs (AMD EPYC).", "r²SCAN relaxation (20 atoms, 48 k-points, 6 steps): 10 s on 16 vCPUs (AMD EPYC).", "r²SCAN single point with band energies (20 atoms, 48 k-points, bands at 79 k-points): 10 s on 16 vCPUs (AMD EPYC).", "r²SCAN single point with band energies (20 atoms, 48 k-points, bands at 37 k-points): 7 s on 16 vCPUs (AMD EPYC).", "r²SCAN single point with band energies, 2 runs (20 atoms, 48 k-points, bands at 17 k-points): 11 to 14 s each on 4 vCPUs (AMD EPYC).", "Together these used 14 vCPU-minutes."]}}